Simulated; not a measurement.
{"formula": "MgFeRh4Zn2", "space_group": "P4/mmm", "property": "magnetic moments under pressure", "method": {"name": "r²SCAN, from cells of slightly less and more volume with the shape and atoms relaxed, at 0 K", "program": "dft", "known_error": "In our tests of r²SCAN on three strongly magnetic metals, the net moment's fall with pressure was within 12% of the measured one in two of them, but three times too small in YFe₂, and in 29 crystals whose d ln m/d ln V was 1 or more, another meta-GGA found no magnetic order in half, and typically differed by a factor of two in the rest."}, "notes": ["The remaining notes are on the crystal's structure and ground state.", "r²SCAN puts the magnetic metals Cr, Fe and Co too low in energy beside many of their compounds, so one that has been made can seem unstable, most of all where that element is among its competing phases.", "r²SCAN can give a metal moments that are too large, or that the real one lacks, and can choose the wrong order."], "caution": "The crystal's structure or ground state is in some doubt; see the notes after the results.", "values": {"log_moment_slope_with_log_volume": 0.64, "hydrostatic_bulk_modulus_GPa": 179}, "structure": {"cell": {"a": 4.252, "c": 6.005}, "sites": [["Mg", "1a", 0, 0, 0], ["Fe", "1d", 0.5, 0.5, 0.5], ["Rh", "4i", 0, 0.5, 0.2581], ["Zn", "1b", 0, 0, 0.5], ["Zn", "1c", 0.5, 0.5, 0]], "relaxed_in": "r²SCAN", "starting_structure": "a calculated one from the Open Quantum Materials Database"}, "ground_state": {"method": "r²SCAN", "program": "dft", "energy_above_hull_meV_per_atom": 6, "magnetic_order": "antiferromagnetic"}, "notes_on_the_results": {"notes": ["With 2% less and more volume (steps of 0.02 in ln V), and the shape and atoms relaxed, in the same magnetic order, the pressure changes by +3.76 and −3.40 GPa, which is a bulk modulus of 179 GPa. Each 1% of volume changes a by 0.32% and c by 0.36%.", "The integral of the spin density's size, which is 0.60 μB per atom, changes by −1.26% when squeezed and by +1.28% when stretched, so d ln m/d ln V is 0.64.", "The remaining notes are on the crystal's structure and ground state.", "In its magnetic order, a distortion shifts atoms by up to 0.02 Å, which is averaged out in the structure that is given."]}, "run_times": {"this_property": ["r²SCAN relaxation in a fixed cell, 8 runs (32 atoms, 192 k-points, spin-polarised): from 68 s (2 steps) to 1.7 min (3 steps) on 16 vCPUs (AMD EPYC), summing to 12 min."]}}